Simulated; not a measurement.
{"material": "amorphous C₈₃N₉Si₈ at 2.609 g/cm³", "nominal_atomic_percent": {"C": 83.0, "N": 9.0, "Si": 8.0}, "how_its_cells_were_made": "Learned potentials (NEPs) cooled 6 melts of about 99 atoms (starting temperature 4600 to 5200 K) at 10 to 670 K/ps, at the stated density. Of several coolings of each, the amorphous one of lowest energy was annealed by the learned potential PET-MAD. The amorphous ones were 5 from NEP89. VASP, in r²SCAN+rVV10 without spin, then relaxed each glass's atoms at 0 K. Springs hindered gas molecules from forming while it was hot. The density is an input. So fast a quench leaves far more dangling bonds than a real film has, and the composition may really crystallise or unmix.", "remarks": ["Some of these results are doubtful; see the notes after them."], "cell": "Number 4 of 5. One cell's values scatter about the glass's.", "atoms_in_the_cell": {"C": 85, "N": 10, "Si": 8}, "structure": {"method": "A learned potential's quench, last relaxed in r²SCAN+rVV10 by our DFT code.", "cubic_cell_side_angstrom": 9.59, "positions_angstrom": {"C": [[9.23, 5.21, 8.1], [2.29, 1.23, 7.94], [6.62, 4.44, 0.36], [2.65, 2.21, 0.79], [5.94, 5.55, 0.92], [8.47, 1.91, 7.32], [2.82, 6.9, 6.47], [9.44, 1.52, 1.96], [1.51, 7.19, 2.24], [9.37, 6.28, 0.56], [0.8, 0.47, 2.08], [1.11, 1.12, 7.11], [1.96, 7.95, 6.29], [0.26, 2.15, 7.22], [2.35, 6.17, 4.38], [1.08, 8.0, 8.46], [0.92, 3.47, 7.3], [2.19, 9.33, 4.14], [5.64, 7.65, 6.33], [6.38, 2.92, 8.03], [4.54, 7.72, 1.63], [4.77, 5.77, 0.23], [1.41, 4.16, 1.48], [8.35, 6.81, 9.35], [9.45, 2.32, 3.11], [5.25, 8.1, 5.16], [0.46, 4.78, 3.9], [6.14, 0.69, 4.91], [1.56, 3.44, 8.68], [1.54, 5.17, 4.72], [0.93, 8.3, 7.14], [3.51, 8.72, 2.06], [8.71, 7.75, 3.94], [8.59, 4.51, 5.88], [6.51, 1.16, 6.22], [2.2, 2.27, 9.04], [8.81, 0.06, 5.74], [0.3, 5.28, 9.34], [6.37, 7.21, 7.31], [7.25, 6.1, 7.19], [4.09, 7.72, 4.55], [4.02, 6.85, 0.67], [6.6, 8.09, 8.43], [6.2, 8.75, 3.02], [0.25, 6.42, 2.0], [7.91, 0.97, 6.42], [3.65, 5.02, 7.77], [7.59, 5.72, 2.69], [7.38, 5.23, 6.1], [3.51, 6.54, 5.22], [8.66, 9.1, 9.47], [9.47, 4.48, 7.0], [5.73, 2.0, 7.1], [4.63, 4.8, 8.75], [8.97, 4.18, 4.47], [8.68, 6.77, 3.01], [8.16, 6.03, 8.19], [8.3, 2.9, 0.07], [5.8, 3.93, 8.84], [7.73, 2.64, 8.3], [1.16, 9.16, 1.06], [2.38, 3.21, 1.78], [7.81, 8.02, 9.19], [8.44, 4.48, 2.13], [0.63, 9.56, 6.33], [2.25, 7.12, 3.34], [8.4, 3.39, 3.3], [1.19, 4.31, 0.11], [6.06, 9.01, 4.4], [1.06, 1.93, 3.87], [3.16, 8.32, 3.55], [1.75, 9.04, 5.4], [2.84, 6.25, 7.69], [5.83, 9.11, 8.79], [2.75, 7.28, 0.3], [0.48, 8.84, 9.49], [8.61, 8.68, 4.79], [2.23, 8.2, 1.33], [2.13, 7.03, 8.72], [0.4, 4.9, 2.37], [7.85, 4.01, 0.82], [6.48, 6.35, 1.92], [1.49, 0.69, 3.33], [8.78, 1.78, 0.7], [5.78, 7.55, 2.25]], "N": [[3.65, 4.21, 6.57], [4.41, 1.79, 2.96], [2.13, 2.62, 4.6], [8.12, 0.66, 0.2], [5.08, 1.52, 0.36], [4.51, 4.3, 3.81], [3.27, 0.41, 7.8], [6.98, 3.04, 3.35], [6.51, 0.28, 2.3], [6.28, 5.08, 5.28]], "Si": [[3.88, 1.04, 1.52], [6.05, 1.64, 3.38], [4.57, 5.05, 5.38], [3.36, 3.06, 3.37], [4.79, 0.88, 8.27], [6.41, 0.47, 0.58], [2.08, 3.8, 5.87], [6.25, 4.55, 3.66]]}}, "density": {"method": "It's an input.", "g_per_cm3": 2.61}, "pressure": {"method": "The static pressure at that density, in r²SCAN+rVV10 by our DFT code.", "known_error": "It was within 1.5 GPa of VASP's in 19 films. It depends on the quench, and isn't a prediction of a deposited film's stress.", "gpa": 9.4}, "thermal_conductivity": {"method": "Calculated by the harmonic theory of Allen and Feldman, in r²SCAN+rVV10 without spin, by our plane-wave PAW DFT code. That relaxed the cell's atoms again at its volume, to 0.003 eV/Å, and found its force constants by perturbation theory, at 500 eV and the k-point (¼, ¼, ¼). They were interpolated to 4×4×4 wavevectors. The long-ranged forces of the Born charges are left out in this cell, where the filled and empty levels at that k-point, which may be a defect's, lie within 0.5 eV, and the levels there are smeared by 0.05 eV. A mode's diffusivity sums its couplings to the others by the heat flux, and we gave that sum's delta function a Gaussian's standard deviation of 2.5 meV, which is four spacings of the lower half of the modes. The modes have Bose–Einstein statistics, and the structure is frozen at every temperature. Anharmonicity, the long free paths of sound waves, any electrons' heat and a film's interfaces are left out.", "known_error": "It failed its check, and can read far too low. For 17 films of silicon nitride, silicon and carbon at room temperature, it gave a median 0.7 of the measured value, and 0.4 to 1.0 for eight in ten. It told them apart no better than one constant does. Hydrogenated silicon came out at a third of the measured value, and a bulk diamond-like carbon at under a tenth. Three carbon films read 0.8 to 1.5 at room temperature, and 0.4 to 0.9 at 100 K.", "cautions": ["Some of these results are doubtful; see the notes after them."], "at_300_k_w_per_m_k": 1.62, "along_x_y_and_z_at_300_k_w_per_m_k": [1.56, 1.54, 1.78], "by_temperature_w_per_m_k": {"100 K": 0.431, "150 K": 0.775, "200 K": 1.1, "250 K": 1.39, "300 K": 1.62, "400 K": 1.98, "500 K": 2.21, "600 K": 2.36}, "notes_on_the_results": {"cautions": ["In this cell, halving or doubling the Gaussian changes the value at 100 K by 15%."]}}, "notes_on_the_results": {"remarks": ["1 of the 6 melts ended with crystallites or stacked layers, and is left out."]}, "run_times": ["r²SCAN+rVV10 relaxation, perturbation theory and Allen–Feldman sums in our DFT code (103 atoms): 406 s on 16 vCPUs (AMD EPYC)."]}